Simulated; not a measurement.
{"material": "amorphous SiO₂/largely crystalline HfO₂ with an oxide layer of 75% Sc and 25% C", "family": "dipole layers between amorphous silica and largely crystalline hafnia", "design": {"dopant": "Sc", "codopant": "C", "share": 25}, "added_cations_1e14_per_cm2": {"C": 1.81, "Sc": 5.44}, "method": "Learned potentials made this structure. NEP89 quenched the two films, and PET-MAD relaxed them, and then, with every mass set to 25 u, melted the middle of the stack at 5000 K, held it at 3200 K for 4.5 ps, cooled it to 1400 K in 9 ps and then to 100 K, and relaxed it. r²SCAN at 500 eV (PAW, Γ point, dipole correction) then relaxed it for up to 12 steps, towards 0.12 eV/Å. Atoms tagged 0 stayed where the potentials put them, and those tagged 2 moved as one body. The undoped stacks' and crystalline oxides' values were calculated beforehand in the DFT code, with the same PAW files. A threshold shift is the vacuum step of a blank, which is the same stack with a layer of HfO₂, less this stack's. In trials with C alone, no chain of bonds joined the silica to the hafnia in 12 of 16 cells. The shift of such a cell is that of two separate faces with the oxide between them, and not of a bonded gate stack. About half of the carbon was free CO₂.", "check_against_measurements": "This method missed its check: for six elements, differences between mean shifts were 0.32 V off, where 0.25 was allowed and predicting no change gives 0.44. That supports a large change's direction, and not its size. The other quantities are unchecked. No measured shift was compared for C. Measured with Sc alone, in other stacks: −0.05 V for a whole film of its oxide, with fixed charge taken out (Adachi et al., ECS Transactions 11(4), 157, 2007).", "limits": "There is no silicon channel, gate metal or fixed charge, and the layer was put at the interface by hand. The potentials have no explicit long-range electrostatics. PET-MAD's energies favour large dipoles more than r²SCAN's do, so it probably exaggerates differences between layers. The slab's free faces can set its gap. The melt's height is fixed by an assumed volume for each oxide, which the added thickness mostly repeats.", "note": "This is one small glass. Its step scatters from glass to glass by 0.6 to 1.2 V, depending on the layer, so only the mean of many is a prediction. A state's shares are as the DFT code divides it among the atoms, and another division would give other shares.", "zero_of_the_shifts": "The blank only adds HfO₂ to HfO₂, which should shift nothing, yet its vacuum step lies 0.26 ± 0.05 V from that of the stack with no layer, for an unknown cause. So the zero of these shifts is unsure by about that much, and those from the blank were mostly more negative than the measured ones. This layer's mean shift is negative from the blank and positive from the stack with no layer, so the calculation doesn't show which way it moves a threshold.", "threshold_shift_of_all_cells_V": {"mean": -0.112, "standard_error": 0.085, "cells": 128, "mean_from_the_stack_with_no_layer": 0.152}, "r2SCAN": {"vacuum_step_hafnia_less_silica_eV": -2.002, "slab_gap_eV": 4.355, "highest_filled_state_shares": {"O": 0.95, "Si": 0.02, "Hf": 0.02, "Sc": 0.02, "C": 0.0}, "lowest_empty_state_shares": {"O": 0.37, "Si": 0.0, "Hf": 0.52, "Sc": 0.11, "C": 0.0}, "threshold_shift_V": 0.501, "largest_force_left_eV_per_angstrom": 0.074, "dopants": {"C": {"effective_coordination_number": 2.92, "oxygen_bond_angstrom": 1.279, "share_of_its_oxygens_on_Si": 0.17, "share_of_its_oxygens_on_Hf": 0.17}, "Sc": {"effective_coordination_number": 4.78, "oxygen_bond_angstrom": 2.084, "share_of_its_oxygens_on_Si": 0.22, "share_of_its_oxygens_on_Hf": 0.57}}, "Si_O_Si_bridges": 45, "oxygens_on_one_Si": 6, "O_O_bonds": 0}, "structure_from_the_learned_potentials": {"cell_angstrom": [10.5, 10.5, 29.0], "elements": "O Si O O O O Si O O O Si O O O Si O O Si O Si O Si O O O Si O Si Si O Si Si O O O O Si O O O O O Si O O O O O Si Si Si Si O O O O O O O O Si O O Si Si Si O O Si O Si O O Hf O Hf Hf Hf Hf O Hf O Hf Hf O O Hf O Hf O Hf O Hf O O Hf O O O Hf O Hf O O O O O O O O O O Hf O O O O O O O O O O O Hf Hf Hf O Hf O O Hf O O O O Hf O Hf O Hf O O O Sc O Sc O Sc O O O O O C O C Sc O O Sc Sc O O O", "tags": "010100001001101001000101011101000010001111011110110101011011111010010011112211221221121212112222111112212221122121222111122212211112121112222121111111111111111111111", "positions_angstrom": [[2.121, 7.28, 5.261], [6.44, 8.432, 9.976], [10.264, 1.556, 7.996], [7.029, 1.988, 12.146], [2.691, 8.242, 7.75], [8.355, 8.876, 6.815], [4.831, 10.38, 6.144], [0.05, 10.174, 6.035], [6.542, 0.692, 14.286], [6.27, 8.581, 8.383], [0.687, 0.964, 6.772], [2.607, 9.284, 11.449], [1.5, 2.422, 9.871], [10.127, 7.461, 5.632], [1.262, 8.455, 11.221], [0.096, 8.623, 8.048], [5.405, 4.219, 6.411], [5.594, 5.556, 10.214], [1.073, 3.748, 7.601], [0.381, 2.865, 8.755], [3.674, 9.359, 5.566], [9.733, 4.267, 11.177], [3.021, 3.514, 5.738], [10.435, 9.398, 11.004], [0.8, 4.905, 5.277], [6.832, 3.566, 11.917], [5.623, 4.027, 12.971], [5.292, 10.165, 13.965], [0.868, 6.426, 5.844], [6.34, 4.127, 10.484], [1.425, 3.586, 6.025], [3.498, 0.993, 8.367], [4.831, 1.484, 5.67], [4.603, 10.494, 7.737], [7.795, 9.186, 10.434], [6.742, 6.724, 6.653], [9.913, 8.779, 6.585], [4.023, 2.496, 7.969], [3.601, 0.693, 9.981], [3.218, 3.36, 11.659], [8.565, 10.484, 12.572], [9.971, 5.854, 11.203], [6.857, 8.356, 6.897], [4.38, 5.619, 11.315], [3.192, 4.848, 13.802], [9.755, 3.681, 9.639], [6.521, 6.872, 10.44], [1.055, 6.288, 7.463], [4.048, 4.498, 12.49], [10.03, 6.749, 12.566], [1.317, 7.613, 8.353], [8.918, 9.249, 11.601], [0.813, 2.128, 5.622], [0.982, 7.499, 12.495], [2.126, 0.716, 7.515], [2.662, 9.604, 18.009], [4.572, 0.09, 12.572], [6.137, 9.443, 5.901], [8.361, 4.096, 12.04], [1.471, 7.476, 9.931], [3.968, 10.076, 11.132], [0.468, 3.559, 11.972], [1.659, 1.418, 12.499], [5.452, 5.758, 7.024], [7.804, 1.177, 13.337], [3.242, 7.932, 6.233], [4.287, 6.706, 6.417], [5.107, 9.078, 10.595], [4.372, 2.923, 6.426], [5.309, 5.519, 8.631], [1.768, 2.65, 11.481], [8.864, 7.878, 12.446], [5.396, 9.303, 17.875], [7.84, 5.682, 18.406], [2.573, 3.362, 21.718], [4.323, 4.776, 22.204], [4.37, 5.553, 18.224], [9.713, 3.114, 19.659], [4.323, 10.023, 22.217], [6.077, 5.888, 21.924], [6.043, 8.255, 19.581], [9.572, 3.358, 21.722], [0.823, 4.773, 22.204], [2.643, 8.264, 19.591], [5.991, 1.386, 18.276], [2.572, 0.636, 21.921], [9.498, 8.428, 19.51], [4.322, 8.649, 23.689], [0.891, 0.449, 18.282], [7.819, 3.4, 23.677], [4.238, 0.476, 18.579], [0.802, 0.171, 16.116], [9.574, 2.107, 23.306], [2.572, 8.61, 21.734], [4.319, 3.404, 23.675], [0.824, 10.021, 22.217], [9.687, 4.395, 18.091], [9.438, 6.947, 17.885], [2.626, 1.649, 18.073], [0.808, 5.73, 18.228], [7.851, 7.214, 19.83], [7.825, 4.774, 22.207], [0.822, 6.208, 23.735], [7.974, 1.976, 19.74], [4.323, 0.965, 23.734], [6.07, 3.363, 21.72], [6.07, 8.611, 21.734], [0.842, 9.744, 19.98], [7.882, 4.487, 20.075], [0.824, 0.964, 23.736], [0.826, 3.402, 23.675], [7.669, 9.753, 19.846], [2.573, 7.355, 23.313], [4.274, 1.944, 20.013], [7.828, 6.207, 23.738], [9.573, 0.63, 21.926], [6.075, 0.636, 21.924], [0.17, 8.513, 15.859], [0.826, 4.5, 20.07], [8.021, 4.97, 16.235], [9.511, 9.861, 18.086], [9.574, 5.886, 21.92], [9.571, 8.607, 21.733], [4.323, 6.209, 23.733], [6.073, 2.939, 19.703], [7.822, 10.021, 22.22], [6.073, 2.112, 23.305], [0.866, 7.262, 19.556], [2.552, 3.088, 19.611], [9.81, 1.854, 17.856], [2.437, 4.452, 18.074], [2.574, 2.112, 23.303], [4.284, 9.722, 20.139], [2.572, 5.888, 21.919], [4.347, 4.432, 19.963], [3.002, 7.032, 17.71], [7.991, 0.812, 18.132], [7.823, 0.962, 23.739], [9.574, 7.354, 23.313], [0.823, 8.649, 23.689], [6.075, 7.357, 23.315], [4.311, 7.152, 19.886], [7.818, 8.648, 23.691], [6.234, 4.191, 18.138], [6.336, 3.829, 16.168], [7.649, 2.267, 16.592], [0.505, 1.502, 14.067], [8.956, 1.977, 14.196], [4.079, 8.538, 16.564], [6.154, 8.713, 13.801], [7.614, 7.708, 15.173], [9.831, 5.969, 13.937], [0.85, 1.917, 19.839], [0.227, 9.937, 14.147], [6.426, 7.926, 14.853], [4.281, 9.989, 15.206], [0.385, 9.659, 15.372], [9.4, 3.237, 16.202], [0.822, 5.724, 16.23], [6.092, 6.714, 18.105], [2.33, 4.487, 15.559], [9.504, 6.779, 15.657], [4.412, 4.57, 16.374], [5.419, 7.442, 15.479], [0.857, 3.031, 15.375]]}, "structure_after_r2SCAN": {"cell_angstrom": [10.5, 10.5, 29.0], "elements": "O Si O O O O Si O O O Si O O O Si O O Si O Si O Si O O O Si O Si Si O Si Si O O O O Si O O O O O Si O O O O O Si Si Si Si O O O O O O O O Si O O Si Si Si O O Si O Si O O Hf O Hf Hf Hf Hf O Hf O Hf Hf O O Hf O Hf O Hf O Hf O O Hf O O O Hf O Hf O O O O O O O O O O Hf O O O O O O O O O O O Hf Hf Hf O Hf O O Hf O O O O Hf O Hf O Hf O O O Sc O Sc O Sc O O O O O C O C Sc O O Sc Sc O O O", "tags": "010100001001101001000101011101000010001111011110110101011011111010010011112211221221121212112222111112212221122121222111122212211112121112222121111111111111111111111", "positions_angstrom": [[2.121, 7.28, 5.261], [6.475, 8.455, 9.96], [10.264, 1.556, 7.996], [7.042, 1.99, 12.033], [2.691, 8.242, 7.75], [8.355, 8.876, 6.815], [4.831, 10.38, 6.144], [0.05, 10.174, 6.035], [6.589, 0.71, 14.185], [6.27, 8.581, 8.383], [0.687, 0.964, 6.772], [2.66, 9.25, 11.481], [1.544, 2.446, 9.818], [10.127, 7.461, 5.632], [1.309, 8.447, 11.202], [0.096, 8.623, 8.048], [5.405, 4.219, 6.411], [5.662, 5.598, 10.184], [1.073, 3.748, 7.601], [0.381, 2.865, 8.755], [3.674, 9.359, 5.566], [9.765, 4.248, 11.139], [3.021, 3.514, 5.738], [10.496, 9.398, 10.939], [0.8, 4.905, 5.277], [6.876, 3.577, 11.865], [5.669, 4.028, 12.948], [5.31, 10.238, 13.833], [0.868, 6.426, 5.844], [6.403, 4.169, 10.452], [1.425, 3.586, 6.025], [3.498, 0.993, 8.367], [4.831, 1.484, 5.67], [4.603, 10.494, 7.737], [7.847, 9.218, 10.338], [6.742, 6.724, 6.653], [9.913, 8.779, 6.585], [4.023, 2.496, 7.969], [3.577, 0.68, 9.965], [3.313, 3.385, 11.541], [8.581, 10.476, 12.462], [9.966, 5.837, 11.036], [6.857, 8.356, 6.897], [4.461, 5.675, 11.285], [3.167, 4.909, 13.631], [9.726, 3.615, 9.634], [6.598, 6.898, 10.418], [1.055, 6.288, 7.463], [4.097, 4.529, 12.4], [10.029, 6.716, 12.404], [1.317, 7.613, 8.353], [8.97, 9.251, 11.497], [0.813, 2.128, 5.622], [0.986, 7.444, 12.429], [2.126, 0.716, 7.515], [2.578, 9.512, 17.591], [4.594, 0.222, 12.473], [6.137, 9.443, 5.901], [8.41, 4.072, 12.03], [1.519, 7.468, 9.921], [3.983, 10.082, 11.099], [0.542, 3.584, 11.917], [1.787, 1.435, 12.384], [5.452, 5.758, 7.024], [7.829, 1.173, 13.203], [3.242, 7.932, 6.233], [4.287, 6.706, 6.417], [5.149, 9.092, 10.604], [4.372, 2.923, 6.426], [5.309, 5.519, 8.631], [1.851, 2.692, 11.403], [8.888, 7.868, 12.322], [5.299, 9.158, 17.485], [7.765, 5.594, 18.035], [2.5, 3.245, 21.297], [4.25, 4.659, 21.783], [4.324, 5.469, 17.865], [9.641, 3.005, 19.246], [4.25, 9.906, 21.796], [6.005, 5.771, 21.502], [5.974, 8.159, 19.178], [9.499, 3.241, 21.301], [0.75, 4.657, 21.783], [2.581, 8.179, 19.183], [5.938, 1.273, 17.833], [2.5, 0.519, 21.5], [9.41, 8.358, 19.107], [4.249, 8.532, 23.268], [0.823, 0.366, 17.88], [7.746, 3.284, 23.255], [4.176, 0.381, 18.118], [0.764, 0.117, 15.729], [9.501, 1.99, 22.885], [2.499, 8.493, 21.313], [4.247, 3.287, 23.254], [0.751, 9.905, 21.796], [9.599, 4.332, 17.726], [9.377, 6.886, 17.538], [2.556, 1.565, 17.648], [0.728, 5.653, 17.895], [7.781, 7.112, 19.452], [7.752, 4.657, 21.786], [0.75, 6.091, 23.314], [7.91, 1.866, 19.299], [4.251, 0.848, 23.313], [5.997, 3.247, 21.299], [5.998, 8.494, 21.313], [0.768, 9.656, 19.57], [7.806, 4.366, 19.676], [0.751, 0.847, 23.314], [0.753, 3.286, 23.253], [7.605, 9.641, 19.453], [2.501, 7.238, 22.892], [4.214, 1.837, 19.56], [7.756, 6.091, 23.316], [9.5, 0.514, 21.505], [6.002, 0.519, 21.502], [0.146, 8.454, 15.498], [0.761, 4.392, 19.665], [7.955, 4.995, 15.875], [9.437, 9.796, 17.676], [9.502, 5.769, 21.498], [9.498, 8.49, 21.311], [4.25, 6.092, 23.312], [6.016, 2.823, 19.273], [7.749, 9.904, 21.798], [6.001, 1.995, 22.883], [0.804, 7.183, 19.198], [2.492, 2.977, 19.187], [9.766, 1.79, 17.43], [2.361, 4.367, 17.668], [2.501, 1.996, 22.882], [4.203, 9.643, 19.71], [2.499, 5.771, 21.498], [4.27, 4.318, 19.566], [2.928, 6.941, 17.339], [7.937, 0.771, 17.65], [7.751, 0.846, 23.318], [9.502, 7.237, 22.892], [0.751, 8.532, 23.268], [6.002, 7.24, 22.894], [4.238, 7.054, 19.504], [7.746, 8.531, 23.269], [6.167, 4.114, 17.75], [6.283, 3.847, 15.732], [7.599, 2.322, 16.241], [0.55, 1.445, 13.87], [9.006, 1.968, 14.013], [3.958, 8.429, 16.191], [6.126, 8.787, 13.575], [7.539, 7.734, 14.948], [9.76, 5.852, 13.706], [0.786, 1.818, 19.431], [0.306, 9.846, 13.757], [6.364, 7.932, 14.578], [4.293, 10.059, 15.063], [0.389, 9.578, 14.984], [9.374, 3.25, 15.832], [0.714, 5.658, 15.912], [6.024, 6.625, 17.726], [2.268, 4.441, 15.335], [9.414, 6.74, 15.375], [4.372, 4.516, 16.035], [5.339, 7.377, 15.096], [0.856, 2.978, 15.14]]}, "run_times": ["melt and quench of 2 cells with the learned potential PET-MAD, 64 runs (165 atoms): 2,082 to 5,912 s each on 4 vCPUs (AMD EPYC, Intel Xeon).", "r²SCAN relaxation, 128 runs (165 atoms): 123 to 1,053 s each on 16 vCPUs (AMD EPYC, Intel Xeon).", "HSE06 single point, 4 runs (165 atoms): 531 to 640 s each on 16 vCPUs (AMD EPYC, Intel Xeon)."]}